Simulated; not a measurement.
{"formula": "NbOI2", "space_group": "C2", "property": "phonon spectrum", "method": {"name": "harmonic phonons by finite displacements in r²SCAN+rVV10", "program": "The DFT code for the forces and phonopy 4.13 for the interpolation, with our own scripts for the force constants and sums", "known_error": "In our tests of r²SCAN on insulators without moments, the highest optical frequency at Γ, without any longitudinal shift, was typically 1.3% from the measured one (91 crystals) and the entropy at 298 K 1.2% (62), with nine in ten within about 6 and 4%, but one soft polar mode was 30% too low."}, "notes": ["The force constants are from frozen waves at 6 distinct wavevectors, on a superlattice that is at least 7 Å across.", "The LO–TO splitting is from Born charges and ε∞ found by perturbation theory with r²SCAN.", "The optical frequencies at Γ are without the shift of the longitudinal modes.", "The sums over the modes are given whether or not the crystal survives to each temperature, and leave out anharmonicity and thermal expansion.", "An instability between the calculated wavevectors could be missed, as could a weak one to a uniform strain.", "The Debye temperature is that of a Debye spectrum with the same mean frequency, and can lie far from the usual one, which rests on the sound waves.", "The dispersion's lines are in the reciprocal axes of the conventional cell, and run from Γ up to the wave that doubles the primitive cell. A point with * is interpolated, which is least sure for the lowest branches, and can make a real mode imaginary. At ζ = 0 the longitudinal modes have their shift for that direction. On a superlattice under 10 Å across, a low mode with * can be off by half or more, as one was in our test of HfVGe.", "Wavevectors q are in the reciprocal axes of the conventional cell.", "The values leave out spin–orbit coupling."], "caution": "Some of these results are doubtful; see the notes after them.", "structure": {"cell": {"a": 15.341, "b": 3.898, "c": 7.527, "beta": 105.36}, "sites": [["Nb", "4c", 0.0005, 0, 0.2924], ["O", "4c", 0.0008, 0.4703, 0.2877], ["I", "4c", 0.1275, 0.9622, 0.0677], ["I", "4c", 0.1546, 0.9665, 0.5856]], "relaxed_in": "r²SCAN+rVV10", "starting_structure": "a calculated one from the Materials Project"}, "values": {"has_imaginary_modes": false, "highest_frequency_cm-1": 876, "optical_frequencies_at_gamma_cm-1": [55, 61, 68, 83, 95, 95, 102, 108, 115, 134, 142, 164, 200, 211, 218, 224, 225, 264, 271, 459, 463], "highest_longitudinal_frequency_at_gamma_cm-1": 742, "frequencies_at_zone_boundary_cm-1": {"q = (1, 0, 0)": [21, 24, 34, 55, 60, 63, 79, 95, 96, 103, 108, 114, 134, 137, 166, 200, 211, 218, 224, 227, 266, 286, 459, 463], "q = (0, 0, 1/2)": [37, 45, 46, 52, 56, 67, 78, 90, 93, 96, 113, 118, 119, 145, 179, 215, 218, 219, 242, 243, 250, 258, 460, 461], "q = (1, 0, 1/2)": [41, 42, 45, 46, 55, 63, 77, 86, 94, 97, 115, 120, 123, 144, 177, 211, 218, 221, 243, 243, 249, 250, 460, 461], "q = (1/2, 1/2, 0)": [43, 54, 81, 84, 87, 91, 93, 110, 114, 114, 130, 135, 167, 201, 212, 233, 253, 261, 262, 269, 332, 339, 832, 876], "q = (1/2, 1/2, 1/2)": [61, 69, 83, 85, 87, 88, 93, 99, 113, 115, 122, 136, 176, 204, 215, 218, 255, 261, 262, 267, 332, 337, 837, 856]}, "dispersion_cm-1": {"(ζ, 0, 0)": {"ζ = 0": [0, 0, 0, 55, 61, 68, 83, 95, 95, 102, 108, 115, 134, 142, 164, 200, 211, 218, 224, 225, 264, 287, 459, 463], "ζ = 1/4*": [7, 9, 13, 55, 61, 67, 82, 95, 95, 102, 108, 115, 134, 141, 165, 200, 211, 218, 224, 225, 265, 287, 459, 463], "ζ = 1/2*": [14, 17, 24, 55, 61, 65, 81, 95, 96, 102, 107, 115, 134, 140, 165, 200, 211, 218, 224, 226, 265, 287, 459, 463], "ζ = 3/4*": [19, 22, 31, 55, 61, 64, 80, 95, 96, 103, 107, 114, 134, 138, 166, 200, 211, 218, 224, 226, 266, 286, 459, 463], "ζ = 1": [21, 24, 34, 55, 60, 63, 79, 95, 96, 103, 108, 114, 134, 137, 166, 200, 211, 218, 224, 227, 266, 286, 459, 463]}, "(0, ζ, 0)": {"ζ = 0": [0, 0, 0, 55, 61, 68, 83, 95, 102, 108, 108, 115, 134, 142, 164, 200, 211, 218, 224, 225, 265, 271, 459, 742], "ζ = 1/4*": [32, 37, 73, 73, 76, 76, 88, 107, 111, 114, 130, 138, 165, 200, 212, 230, 234, 240, 242, 247, 265, 268, 677, 820], "ζ = 1/2*": [43, 54, 82, 83, 89, 89, 93, 110, 114, 114, 130, 135, 167, 201, 212, 233, 253, 261, 262, 269, 332, 339, 832, 876], "ζ = 3/4*": [37, 41, 72, 74, 76, 79, 85, 107, 112, 114, 130, 132, 166, 200, 213, 232, 234, 240, 240, 243, 265, 271, 677, 769], "ζ = 1": [21, 24, 34, 55, 60, 63, 79, 95, 96, 103, 108, 114, 134, 137, 166, 200, 211, 218, 224, 227, 266, 286, 459, 463]}, "(0, 0, ζ)": {"ζ = 0": [0, 0, 0, 55, 61, 68, 83, 95, 96, 102, 108, 115, 135, 142, 181, 200, 211, 224, 225, 239, 264, 272, 460, 463], "ζ = 1/8*": [10, 11, 24, 55, 60, 68, 81, 94, 96, 102, 108, 116, 132, 143, 181, 202, 211, 224, 225, 240, 264, 270, 460, 463], "ζ = 1/4*": [21, 22, 46, 55, 56, 67, 74, 94, 95, 100, 110, 118, 126, 145, 180, 208, 213, 223, 227, 243, 262, 264, 460, 462], "ζ = 3/8*": [31, 35, 50, 56, 63, 66, 67, 93, 94, 98, 112, 119, 120, 145, 179, 214, 215, 221, 233, 245, 255, 260, 460, 461], "ζ = 1/2": [37, 45, 46, 52, 56, 67, 78, 90, 93, 96, 113, 118, 119, 145, 179, 215, 218, 219, 242, 243, 250, 258, 460, 461]}}, "density_of_states": {"bin_width_cm-1": 50, "percent_of_modes": [5, 26, 21, 6, 19, 13, 2, 0, 0, 1, 1, 1, 1, 1, 1, 1, 2, 1]}, "mean_frequency_cm-1": 197, "mean_frequency_by_element_cm-1": {"Nb": 205, "O": 382, "I": 100}, "debye_temperature_of_the_mean_frequency_K": 378, "widest_gap_cm-1": 120, "branch_groups": [{"branches": 22, "range_cm-1": [0, 339], "kinetic_energy_percent": {"I": 55, "Nb": 27, "O": 19}}, {"branches": 2, "range_cm-1": [459, 876], "kinetic_energy_percent": {"O": 93}}], "zero_point_energy_meV_per_atom": 36.6, "vibrational_free_energy_meV_per_atom": {"50 K": 36, "100 K": 31, "200 K": 10, "298 K": -21, "600 K": -158, "1000 K": -398}, "vibrational_entropy_J_per_K_mol_atoms": {"50 K": 5.0, "100 K": 13.3, "200 K": 26.0, "298 K": 34.7, "600 K": 51.1, "1000 K": 63.6}, "isochoric_heat_capacity_J_per_K_mol_atoms": {"50 K": 8.4, "100 K": 15.5, "200 K": 20.7, "298 K": 22.5, "600 K": 24.2, "1000 K": 24.7}, "isochoric_specific_heat_at_298_K_J_per_g_K": 0.249, "mean_on_site_force_constant_N_per_m": {"Nb": 290, "O": 185, "I": 90}, "rms_displacement_along_one_axis_at_298_K_Å": {"Nb": 0.086, "O": 0.105, "I": 0.106}, "rms_displacement_along_one_axis_at_0_K_Å": {"Nb": 0.036, "O": 0.062, "I": 0.04}, "rms_displacement_by_axis_at_298_K_Å": {"Nb": {"a": 0.1, "b": 0.067, "c": 0.088}, "O": {"a": 0.124, "b": 0.069, "c": 0.112}, "I": {"a": 0.106, "b": 0.113, "c": 0.099}}}, "measured": ["Measured: heat capacity 24.48 J/(K·mol of atoms) (293 K, differential scanning calorimetry).", "Measured: heat capacity 97.92 J/(mol K) (293 K, differential scanning calorimetry).", "Measured: highest zone-centre phonon 612 cm⁻¹ (Raman)."], "ground_state": {"method": "r²SCAN+rVV10", "program": "dft", "energy_above_hull_meV_per_atom": 0, "magnetic_order": "none"}, "notes_on_the_results": {"notes": ["The zone's boundary is listed only where a wave doubles the cell. The softest mode there has 68% of its kinetic energy on I and 27% on Nb, and moves the atoms mostly along b.", "The displacements are rough, since they rest on long waves that slide layers, chains or molecules past one another.", "The remaining notes are on the crystal's structure and ground state.", "At its size, the gap in r²SCAN+rVV10 is typically 20 to 40% too narrow, by our tests, and can be under half the real one."]}, "run_times": {"this_property": ["r²SCAN+rVV10 single point, 25 runs (8 atoms, 112 k-points): 25 to 54 s each on 4 vCPUs (AMD EPYC), summing to 14 min.", "r²SCAN+rVV10 single point, 86 runs (16 atoms, 56 k-points): 13 to 25 s each on 16 vCPUs, summing to 26 min.", "r²SCAN DFPT permittivity and Born charges with their ground state (8 atoms, 96 k-points, further k-points of its own for the field's response): 34 s on 16 vCPUs (AMD EPYC).", "phonopy, phonon spectrum and thermal properties from given force constants (8 atoms): 3 s on 4 vCPUs (Intel Xeon).", "phonopy, phonon density of states from given force constants (8 atoms): 2 s on 4 vCPUs (Intel Xeon).", "phonopy, phonon dispersion from given force constants (8 atoms): 1 s on 4 vCPUs (Intel Xeon).", "Together these used 8.0 vCPU-hours."]}}